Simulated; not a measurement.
{"formula": "LaAgO2", "space_group": "P6_3/mmc", "property": "elastic stiffness", "method": {"name": "r²SCAN, from the stresses under strains of about 1% with the atoms relaxed, at 0 K", "program": "dft", "known_error": "In our tests of r²SCAN on semiconductors and insulators without moments, the bulk modulus was typically 6% from the measured one (167 crystals), and the shear modulus 4%, mostly too high (57)."}, "notes": ["The constants are the independent ones, in Voigt's notation, with x along a and y in the plane of a and b.", "The first three moduli are a polycrystal's, as Hill's means of Reuss's and Voigt's bounds, and they give the sound speeds and the Debye temperature. The hydrostatic bulk modulus is a single crystal's, in the limit of zero pressure. The minimum conductivity is Cahill's estimate of what vibrations alone would carry in the same solid fully disordered, at high temperature, and isn't the crystal's.", "An elastically stable crystal can still have unstable vibrations.", "The remaining notes are on the crystal's structure and ground state.", "r²SCAN puts Cu's and Ag's filled d levels too high, so such a compound's gap is typically 0.8 to 1.5 eV too narrow, and can close."], "caution": "Some of these results are doubtful; see the notes after them.", "values": {"bulk_modulus_GPa": 99.0, "shear_modulus_GPa": 23.0, "young_modulus_GPa": 64.1, "poisson_ratio": 0.39, "elastically_stable": true, "elastic_constants_GPa": {"C11": 150, "C12": 63.9, "C13": 69.7, "C33": 192, "C44": 7.6}, "density_g_per_cm3": 5.95, "hydrostatic_bulk_modulus_GPa": 98.3, "bulk_modulus_bounds_GPa": [98.3, 99.8], "shear_modulus_bounds_GPa": [15.2, 30.9], "universal_anisotropy_index": 5.2, "bulk_over_shear_modulus": 4.3, "young_moduli_along_x_y_z_GPa": [113, 113, 146], "linear_compressibilities_along_x_y_z_per_TPa": [3.9, 3.9, 2.38], "longitudinal_sound_speed_km_per_s": 4.67, "transverse_sound_speed_km_per_s": 1.97, "mean_sound_speed_km_per_s": 2.22, "debye_temperature_K": 246, "minimum_lattice_thermal_conductivity_W_per_m_K": 0.66}, "structure": {"cell": {"a": 3.82, "c": 12.306}, "sites": [["Ag", "2c", "1/3", "2/3", 0.25], ["La", "2a", 0, 0, 0], ["O", "4f", "1/3", "2/3", 0.0843]], "relaxed_in": "r²SCAN", "starting_structure": "a calculated one from the Materials Project"}, "ground_state": {"method": "r²SCAN", "program": "dft", "energy_above_hull_meV_per_atom": 23, "magnetic_order": "none"}, "notes_on_the_results": {"notes": ["The crystal is so anisotropic that its polycrystal's shear modulus, and what follows from that, is only a rough guide."]}, "run_times": {"this_property": ["r²SCAN relaxation in a fixed cell for the elastic constants, 3 runs (8 atoms, 192 k-points): from 8 s (1 step) to 13 s (3 steps) on 4 vCPUs (AMD EPYC), summing to 33 s.", "r²SCAN relaxation in a fixed cell for the elastic constants, 2 runs (8 atoms, 192 k-points, 3 steps): 13 to 15 s each on 16 vCPUs (AMD EPYC).", "Together these used 9.7 vCPU-minutes."]}}